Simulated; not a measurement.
{"formula": "YAl2Si2", "space_group": "P-3m1", "property": "barrier to an atom's migration", "of": {"atom": "Al", "mechanism": "interstitial", "path": "the easiest that leads in all three directions"}, "method": {"name": "r²SCAN in a supercell, on paths from nudged elastic bands in the learned potential PET-OMat", "program": "The DFT code, with UPET 0.3.1 and ASE 3.30 for the paths", "known_error": ""}, "notes": ["The barrier is the least energy, above the lowest form of one isolated interstitial, at which the hops that were found join into one network in three directions. The energy to make the interstitial, its binding to other defects, and zero-point motion are left out.", "The potential's own figures, the hops' lengths and the size corrections come from structures that the learned potential PET-OMat relaxed and DFT didn't. The potential was trained on PBE.", "Each energy has its own size correction, for the strain between the defect and its periodic copies, which the potential finds in a cell of 315 atoms.", "Within one search, any second potential only recalculates the energies, with no atom moved, and its figures aren't given here.", "The search follows a limited number of forms and hops, and can miss a lower path.", "Fixed settings of the search for hops, unless a run says otherwise: BFGS relaxes the defect's forms to 0.015 eV/Å or for 150 steps, whichever comes first. Each hop is first relaxed halfway along, in up to 5 of the roomiest ways past the atoms in between. Only hops that may bear on a barrier, and a few more, get a band, by one of those ways. Another way gets one only if its middle lies below that band's top, so a lower way can be missed. A band starts with 5 to 9 images between its ends, and has springs of 1 eV/Å² and the improved tangent. FIRE moves it to 0.3 eV/Å or for 25 steps, and then, with its top image climbing and looser limits for the others, to 0.04 eV/Å or for 80 steps. A band that passes a resting place is split there. A top image that hasn't settled is then moved on its own, by BFGS. A hop is given up if its ends relax to other places, if over 0.12 eV/Å is left on its top image, or if an atom jumps over 2.2 Å between images. In a larger cell BFGS relaxes each form and saddle to 0.01 eV/Å or for 110 steps, with a saddle kept from moving along its unstable mode, or along its band if none is found. It counts as lost there if its fastest atom's distance to one of its 4 nearest neighbours changes by over 0.3 Å. Any band still running 120 minutes into the search is stopped, and so is any relaxation at 180 minutes.", "Fixed settings of the denser bands in PET-OMat: up to 12 hops that still have no saddle, and may decide the easiest path or the barrier that was asked for, get such bands from two starts, and keep the lower. Those have 7 to 35 images between their ends, whatever number the run has set, and springs of 5 eV/Å². FIRE moves them whole for up to 250 steps, and only then do their top images climb, by BFGS. They are given up 220 minutes into the search, and in this potential the search's other two limits on time are 180 minutes longer than usual.", "Fixed settings of DFT's correction of a hop: it takes up to 10 quasi-Newton steps, which start from the potential's force constants and move no atom over 0.2 Å. They end once the next is predicted to change the energy by under 0.02 eV, or 0.06 after the last that is allowed, and that change is added. A saddle whose first forces reach 0.15 eV/Å (rms) is also tested by a step off it, if any step is left."], "caution": "Some of these results are doubtful; see the notes after them.", "values": {"barrier_in_all_three_directions_eV": 3.23, "hops_calculated_in_DFT": [{"between": "form A and form A", "atoms_move_by_Å": [6.17, 2.59], "saddle_above_the_lowest_form_eV": 3.23}], "neighbours_of_the_atom_that_moves_farthest": {"at_the_limiting_saddle": "1 Si at 2.39 Å, 3 Al at 2.69 to 2.87 Å and 3 Y at 2.69 to 2.85 Å", "nearest_other_atom_there": "Si at 2.94 Å", "nearest_Si_when_it_is_on_its_lattice_site": "4 at 2.50 Å"}, "size_correction_in_the_barrier_eV": 0.07, "by_the_learned_potential_alone": {"barrier_in_all_three_directions_eV": 2.77, "energies_along_the_limiting_hop_without_size_correction_eV": [0.0, 0.53, 1.31, 2.08, 1.97, 2.35, 2.7, 2.12, 1.2, 2.16, 1.17, 0.73, 0.0], "limiting_hop_bows_by_Å": 1.9}}, "structure": {"cell": {"a": 4.179, "c": 6.619}, "sites": [["Y", "1a", 0, 0, 0], ["Al", "2d", "1/3", "2/3", 0.3578], ["Si", "2d", "1/3", "2/3", 0.7384]], "relaxed_in": "r²SCAN", "starting_structure": "a measured one from the Crystallography Open Database"}, "ground_state": {"method": "r²SCAN", "program": "dft", "energy_above_hull_meV_per_atom": 0, "magnetic_order": "none"}, "notes_on_the_results": {"notes": ["The supercell has 45 atoms and repeats every 9.8 Å, with the crystal's lattice held. The interstitial is neutral, since the crystal is a metal. PET-MAD was tried first, but didn't reach the saddle of a hop that might decide the barrier.", "As the potential relaxes it, without DFT, the interstitial can rest in several forms. Form A is at (0.00, 0.00, 0.50), with 6 Al at 2.74 Å and 6 Si at 2.86 Å. Form B, which is 0.69 eV higher, is a pair of Al atoms 3.26 Å apart, in place of one on a site of Al.", "The path also needs 1 other kind of hop, with a lower saddle, which this calculation left to the potential. The search tries no hop longer than 6.3 Å, and the 3.23 eV hop is nearly that long, so it may have missed a lower path.", "In the potential, and before any correction for the cell's size, the limiting hop has a resting place on the way, 1.50 eV below the saddle.", "On the potential's interstitial and saddle, r²SCAN found forces of 0.13 eV/Å (rms). Relaxing them in r²SCAN moved atoms by up to 0.13 Å. That took 1 step for the interstitial and 2 steps for the saddle.", "Of 40 candidate hops, the potential has a finished band for 6. The search dropped 34 of the 40 beforehand, for lying over about 5 eV halfway or for sliding to another resting place. With no correction for the cell's size, it has the limiting hop's top at 2.70 eV. The lowest hops that this calculation left to the potential are one from form A to form B, of 2.01 Å, with its top at 0.73 eV; one from form B to form B, in which 2 atoms move, but not in step, by 2.49 and 2.48 Å, at 1.20 eV.", "The easiest path, which crosses the crystal in the ab plane, takes 0.75 eV, by a calculation that rests partly on structures which only the potential PET-MAD relaxed."]}, "run_times": {"this_property": ["The learned potential PET-MAD, relaxations and nudged elastic bands for an interstitial's hops, then single points of the smaller cell in PET-OMat (46 atoms, at least 16 paths, minima and saddles relaxed again with 316 atoms): 25 min on 16 vCPUs (AMD EPYC).", "The learned potential PET-OMat, relaxations and nudged elastic bands for an interstitial's hops, then single points of the smaller cell in PET-MAD (46 atoms, at least 6 paths, minima and saddles relaxed again with 316 atoms): 14 min on 16 vCPUs (AMD EPYC).", "The learned potential PET-OMat, finite-difference Hessian to precondition DFT's steps, 2 runs (46 atoms): 29 to 30 s each on 4 vCPUs (AMD EPYC).", "r²SCAN single point, 5 runs (46 atoms, 80 k-points): 21 to 54 s each on 16 vCPUs (Intel Xeon), summing to 3.1 min.", "Together these used 11 vCPU-hours."]}}